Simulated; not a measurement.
{"title": "Co-reactant's ligand exchange, on hydroxylated monoclinic ZrO₂(-111), with 4.5 bridging OH per nm²: first TiCl₄ binds at O–H and loses Cl as HCl; and in this step H₂O replaces the grafted group's Cl with OH, releasing HCl", "sort": "co-reactant's ligand exchange", "process": "Steps of this sort occur in a co-reactant's half-cycle of atomic layer deposition. These molecules and this surface are one of many combinations that were calculated for comparison, and need not be a working process.", "equation": "O–TiCl₃* + H₂O → O–TiCl₂(OH)* + HCl", "notation": "A star marks what is bound to the surface. The atoms before a grafted atom count the surface's hydrogens that its ligands have taken, and it may be bonded to more.", "surface": "hydroxylated monoclinic ZrO₂(-111), with 4.5 bridging OH per nm², carrying the product of O–H* + TiCl₄ → O–TiCl₃* + HCl. Its Ti atom is bonded to two O of the face's own", "molecules": ["TiCl₄, titanium tetrachloride", "H₂O, water", "HCl, hydrogen chloride"], "series": [{"series": "on several surfaces: first TiCl₄ binds at X–H and loses Cl as HCl; and in this step H₂O replaces the grafted group's Cl with OH, releasing HCl", "what_changes": "the surface", "here": "hydroxylated monoclinic ZrO₂(-111), with 4.5 bridging OH per nm²"}, {"series": "on hydroxylated monoclinic ZrO₂(-111), with 4.5 bridging OH per nm²: first MCl₄ binds at O–H and loses Cl as HCl; and in this step H₂O replaces the grafted group's Cl with OH, releasing HCl", "what_changes": "the central atom M", "here": "Ti"}, {"series": "on hydroxylated monoclinic ZrO₂(-111), with 4.5 bridging OH per nm²: first TiL₄ binds at O–H and loses L as HL; and in this step H₂O replaces the grafted group's L with OH, releasing HL", "what_changes": "the ligand L", "here": "Cl"}], "method": {"slab": "The slab was cut from the bulk crystal, with 3 trilayers, of which the lowest is held. Water was split on it, at places that were sought with the learned potential PET-MAD and ranked in r²SCAN+rVV10. Its back has the same ending, which is held too. The cell has r²SCAN+rVV10's own lattice constants. Every OH bridges two Zr, whereas half of those on the like face of HfO₂ are terminal, so the two differ in their sites as well as their cation. For this record DFT relaxed all but the 45 held atoms of the slab's 129 (TiZr₃₆H₁₁O₇₈Cl₃), in a periodic cell of 11.97 by 12.18 Å at 114° (1.33 nm²) that is 27.5 Å high. Any DFT that went into making the slab beforehand, as for its lattice constants, was done in our DFT code, another plane-wave PAW code.", "dft": "Plane-wave PAW DFT in VASP 6.6.1, with a cutoff of 500 eV, the Γ point alone, Gaussian smearing of 0.01 eV and a dipole correction. Each gas is one molecule in a box, at the same cutoff. The PAW datasets are VASP's Cl_h, H_GW, O_GW_new, Ti_sv_GW and Zr_sv_GW, whose projectors are applied in real space on slabs. Structures were converged on r²SCAN+rVV10's own forces, to 0.03 eV/Å unless a doubt says otherwise, by our optimiser, in which a learned potential only chooses the next point. Each energy is then a single point from a fresh start, with its total moment held at a whole number. Where a closed shell on a slab had orbitals that polarise easily, or a narrow gap, a start with opposed moments was tried too, and a triplet if that won, if the gap was narrow or, in r²SCAN+rVV10, if one atom had filled and empty levels close together. A molecule with a small gap was tried at other total moments. Other methods began from r²SCAN+rVV10's moments, and on a slab kept an open shell's total. The lowest state is given, and that search can miss a lower one. The values in HSE06-D3(BJ), rev-vdW-DF2 and RPBE are such single points on r²SCAN+rVV10's structures, and not those methods' own minima or saddles. RPBE has no dispersion term, so can put a state that dispersion binds, as it does a large adsorbed molecule, far too high. Short launches in RPBE start each run, seed its spins, and print the charges of r²SCAN+rVV10's orbitals, which they then hold still. Their energies and forces, of which VASP can warn, aren't used.", "search": "Paths were searched with the potential PET-MAD (PET-MAD-S 1.6, learned from r²SCAN without spin), with D3(BJ) added. From 7 choices of reacting atoms it relaxed 198 poses with the bonds half made, tried to climb from 24 of them to saddles, and drove the bonds from 20 other starts, and found 16 paths, repeats included. The choices were of these sorts: at the grafted Ti, with the molecule's hydrogen going straight to the Cl; at the grafted Ti, with the molecule's proton passed on by an OH bonded to two Zr. A second learned potential made 149 further searches for saddles and relaxed 200 poses of the adsorbed gas. The path that is given began as the second potential's proposal. 8 of the lowest paths were then tried in DFT. The record gives one that runs downhill from the gas if there is one, and otherwise the lowest, preferring those without side reactions. Each saddle has a negative curvature in DFT, and was followed down on both sides. A lower path, or another reaction altogether, may exist. Any barrier between the gas and the path's start wasn't searched for in DFT.", "zero_point_terms": "They are harmonic, from the vibrations of 10 atoms at and around the reacting bonds, with all the others held. Each is for r²SCAN+rVV10's own states, and needn't suit a method whose value is between others. DFT's are from central differences of 0.03 Å, which soften the turning of an X–H, so that a free H₂'s or HF's reads up to about 200i cm⁻¹. "}, "known_errors": ["This sort of step missed our check against measurements. Against 4 measured apparent activation energies, of silanes with silica's OH and of water with Al–CH₃, with zero-point terms added, r²SCAN+rVV10 was off by 0.27 eV on average (31% of their mean size), and too low in 2. On the same structures the error was 0.26 eV (30%) in HSE06-D3(BJ), 0.28 eV (33%) in rev-vdW-DF2, 0.48 eV (56%) in RPBE. Of 5 differences over 0.3 eV between those cases, r²SCAN+rVV10 had the right sign in 3, and was off by 0.45 eV (55%) on average. One reference was measured in supercritical CO₂, and one is our slope through two measured rates. No barrier of a metal precursor, or on a nitride, was checked. As a rough test of energies, one molecule's ligand exchanges in r²SCAN+rVV10 released this share of a whole cycle's measured heat, which includes the film's condensation: 72% for Al₂O₃. These checks, and any counts of repeated searches, are from calculations in our DFT code, another code. On our DFT code's structures for 81 cases, VASP's barriers and energies differed from that code's by a mean 0.016 eV in r²SCAN+rVV10 (1.4% of their mean size), by 0.009 eV or less in HSE06-D3(BJ) and RPBE (under 1%), and by 0.031 eV in rev-vdW-DF2 (3%). In the 38 quickest of 64 cases that were repeated whole, r²SCAN+rVV10's values differed by a median 0.013 eV (1%). But three of those searches ended with another path or site, and had values up to fourfold, or 1.5 eV, apart.", "In 97 random steps of this kind, searched with one potential, a second search with twice the tries found a path more than 0.1 eV lower, or one with no barrier, in 16, where barriers averaged 0.9 eV. Three slower ones hadn't ended, and neither search can find a mechanism that wasn't among its routes.", "In our DFT code, a finer k-mesh moved barriers and reaction energies by under 0.01 eV on average (under 1%), and by 0.17 eV at most.", "Energies are electronic ones, extrapolated to no smearing, with no zero-point, thermal or entropy terms and no spin–orbit coupling. They hold for this slab and coverage, and the slab's size wasn't varied for this case."], "doubts": ["Some of these results are doubtful; see the notes after them."], "reacting_bonds": {"site_and_mechanism": "at the grafted Ti, with the molecule's hydrogen going straight to the Cl", "bonds_to_form": ["H131–Cl127", "Ti126–O130"], "bonds_to_break": ["O130–H131"], "bonds_free_to_break_or_stay": ["Zr97–Cl127", "Ti126–Cl127"]}, "outcome": "Two saddles were found on the path. The path's largest rise is from the path's start to the products apart.", "values": [{"quantity": "barrier", "definition": "The energy of saddle 1 less that of the path's start. It's the path's largest rise from a minimum to a later saddle. In RPBE, another of the path's saddles or minima gives a larger value, which is the one given.", "eV": {"r²SCAN+rVV10": 0.92, "HSE06-D3(BJ)": 0.93, "rev-vdW-DF2": 0.86, "RPBE": 0.78}, "agreement": "The slab's 3 methods with dispersion span 0.07 eV, or 8% of r²SCAN+rVV10's value.", "zero_point_term_to_add_eV": {"r²SCAN+rVV10": -0.04}}, {"quantity": "saddle's energy from the gas", "definition": "The energy of saddle 1 less that of the reactants apart. It's negative where the saddle lies below the gas's level. In RPBE, another of the path's saddles or minima gives a larger value, which is the one given.", "eV": {"r²SCAN+rVV10": -0.4, "HSE06-D3(BJ)": -0.38, "rev-vdW-DF2": -0.34, "RPBE": -0.01}, "agreement": "The slab's 3 methods with dispersion agree on the sign, and span 0.06 eV, or 15% of r²SCAN+rVV10's value.", "zero_point_term_to_add_eV": {"r²SCAN+rVV10": 0.07}}, {"quantity": "reverse barrier, out of an earlier well", "definition": "The energy of saddle 1 less that of intermediate 1. It's the largest such rise on the way back from the path's end. In RPBE, another of the path's saddles or minima gives a larger value, which is the one given. Intermediate 1 comes before the step's own change is complete, and from the path's end back to it the largest rise is only 0.06 eV in r²SCAN+rVV10.", "eV": {"r²SCAN+rVV10": 0.46, "HSE06-D3(BJ)": 0.36, "rev-vdW-DF2": 0.38, "RPBE": 0.19}, "agreement": "The slab's 3 methods with dispersion span 0.10 eV, or 22% of r²SCAN+rVV10's value.", "zero_point_term_to_add_eV": {"r²SCAN+rVV10": -0.05}}, {"quantity": "largest rise", "definition": "Each method's own largest rise from one state to a later one, between the reactants and the products, among the states that it calculated. In r²SCAN+rVV10 it's from the path's start to the products apart.", "eV": {"r²SCAN+rVV10": 1.29, "HSE06-D3(BJ)": 1.37, "rev-vdW-DF2": 1.2, "RPBE": 0.78}, "agreement": "The slab's 3 methods with dispersion span 0.17 eV, or 13% of r²SCAN+rVV10's value.", "zero_point_term_to_add_eV": {"r²SCAN+rVV10": -0.15}}, {"quantity": "adsorption energy", "definition": "The energy of the path's start less that of the reactants apart. It's negative where the gas binds. The value includes a change of the surface's own, in which Zr104–O120 parted. Only places near the reacting sites were searched.", "eV": {"r²SCAN+rVV10": -1.32, "HSE06-D3(BJ)": -1.31, "rev-vdW-DF2": -1.2, "RPBE": -0.79}, "agreement": "The slab's 3 methods with dispersion agree on the sign, and span 0.12 eV, or 9% of r²SCAN+rVV10's value. RPBE, without dispersion, has the same sign as r²SCAN+rVV10.", "zero_point_term_to_add_eV": {"r²SCAN+rVV10": 0.1}}, {"quantity": "reaction energy", "definition": "The energy of the products apart less that of the reactants apart. It's negative where the step releases energy. The surface after was relaxed from this path's end, and may not be in its lowest form.", "eV": {"r²SCAN+rVV10": -0.03, "HSE06-D3(BJ)": 0.06, "rev-vdW-DF2": 0.0, "RPBE": -0.04}, "agreement": "The slab's 3 methods with dispersion lie on both sides of zero, and span 0.09 eV.", "zero_point_term_to_add_eV": {"r²SCAN+rVV10": -0.05}}, {"quantity": "reaction energy to the lowest product found", "definition": "The same equation's energy, to the lowest product of a separate search over sites and conformers, which a learned potential proposed and DFT relaxed. No path to that product was calculated. This case's series take this value. Its route or site, before it relaxed: at the grafted Ti, with the molecule's proton passed on by an OH bonded to two Zr. In it Zr97 is bonded to O110, O89, O95, O86, O130, O77 and O107; O115 is bonded to H131, Zr92 and Zr105; Ti126 is bonded to O119, O130, O107, Cl129 and Cl128; O130 is bonded to H132, Ti126 and Zr97; H131 is bonded to O115.", "eV": {"r²SCAN+rVV10": -0.09, "HSE06-D3(BJ)": 0.0, "rev-vdW-DF2": -0.06, "RPBE": -0.08}, "agreement": "The slab's 3 methods with dispersion span 0.09 eV. RPBE, without dispersion, has the same sign as r²SCAN+rVV10."}, {"quantity": "reaction energy before anything leaves", "definition": "The energy of the path's end less that of the reactants apart.", "eV": {"r²SCAN+rVV10": -0.54, "HSE06-D3(BJ)": -0.48, "rev-vdW-DF2": -0.47, "RPBE": -0.2}, "agreement": "The slab's 3 methods with dispersion agree on the sign, and span 0.07 eV, or 13% of r²SCAN+rVV10's value. RPBE, without dispersion, has the same sign as r²SCAN+rVV10.", "zero_point_term_to_add_eV": {"r²SCAN+rVV10": -0.01}}, {"quantity": "desorption energy of what leaves", "definition": "The energy of the products apart less that of the path's end. It includes the surface's relaxation afterwards, and no barrier to it was searched for.", "eV": {"r²SCAN+rVV10": 0.51, "HSE06-D3(BJ)": 0.54, "rev-vdW-DF2": 0.47, "RPBE": 0.16}, "agreement": "The slab's 3 methods with dispersion agree on the sign, and span 0.07 eV, or 14% of r²SCAN+rVV10's value. RPBE, without dispersion, has the same sign as r²SCAN+rVV10.", "zero_point_term_to_add_eV": {"r²SCAN+rVV10": -0.04}}], "rate_constants": {"about": "log₁₀ of rates in s⁻¹ over one saddle at one site, by harmonic transition-state theory. Each takes its method's energies, and r²SCAN+rVV10's quantum vibrations of the atoms that the zero-point terms cover, with those under 50 cm⁻¹ raised to that. The spread is that of the methods with dispersion. It isn't the whole error, since tunnelling, other paths, anharmonic motion and the other atoms' entropy are left out. None is given where a barrier is too low for the theory, or from a molecule that the method binds by under 3kT. They haven't been checked against measurements, and aren't rates of growth or etching.", "tables": [{"of": "From the gas over saddle 1. It's for a free site and an ideal gas at 1 Torr, and holds while adsorbed molecules mostly desorb again. None is given where they would mostly fill the site. In RPBE another saddle or minimum gives a larger rise, so there the step is probably slower. The products lie above this saddle, so the whole step can be far slower.", "rates": [{"celsius": 400, "log10_per_second": {"r²SCAN+rVV10": null, "HSE06-D3(BJ)": null, "rev-vdW-DF2": 5.0, "RPBE": 2.8}}]}, {"of": "From the path's start over saddle 1. The molecule can desorb instead, so this doesn't rank gases by how readily they react. In RPBE another saddle or minimum gives a larger rise, so there the step is probably slower. The products lie above this saddle, so the whole step can be far slower.", "rates": [{"celsius": 100, "log10_per_second": {"r²SCAN+rVV10": 1.4, "HSE06-D3(BJ)": 1.2, "rev-vdW-DF2": 2.2, "RPBE": 3.8}, "spread_in_decades": 1.0}, {"celsius": 200, "log10_per_second": {"r²SCAN+rVV10": 4.1, "HSE06-D3(BJ)": 3.9, "rev-vdW-DF2": 4.7, "RPBE": 6.0}, "spread_in_decades": 0.8}, {"celsius": 300, "log10_per_second": {"r²SCAN+rVV10": 5.8, "HSE06-D3(BJ)": 5.7, "rev-vdW-DF2": 6.4, "RPBE": 7.4}, "spread_in_decades": 0.7}, {"celsius": 400, "log10_per_second": {"r²SCAN+rVV10": 7.1, "HSE06-D3(BJ)": 7.0, "rev-vdW-DF2": 7.6, "RPBE": 8.4}, "spread_in_decades": 0.6}]}, {"of": "Backwards from intermediate 1 over saddle 1. In RPBE another saddle or minimum gives a larger rise, so there the step is probably slower.", "rates": [{"celsius": 100, "log10_per_second": {"r²SCAN+rVV10": 7.7, "HSE06-D3(BJ)": 9.0, "rev-vdW-DF2": 8.8, "RPBE": null}, "spread_in_decades": 1.3}, {"celsius": 200, "log10_per_second": {"r²SCAN+rVV10": 9.0, "HSE06-D3(BJ)": 10.0, "rev-vdW-DF2": 9.9, "RPBE": null}, "spread_in_decades": 1.0}, {"celsius": 300, "log10_per_second": {"r²SCAN+rVV10": 9.8, "HSE06-D3(BJ)": 10.7, "rev-vdW-DF2": 10.6, "RPBE": null}, "spread_in_decades": 0.9}, {"celsius": 400, "log10_per_second": {"r²SCAN+rVV10": 10.5, "HSE06-D3(BJ)": 11.2, "rev-vdW-DF2": 11.1, "RPBE": null}, "spread_in_decades": 0.7}]}]}, "notes": ["Where two minima follow each other on the path, the saddle between them wasn't located. They can differ in conformation or in bonding.", "HSE06-D3(BJ)'s exact exchange is on VASP's coarser grid (PRECFOCK = Fast). "], "states": {"about": "All of these are r²SCAN+rVV10's, unless a key names another method. An atom's number is its place in the cell, and a bonded neighbour is any atom within about 1.3 times the sum of the covalent radii, which at a saddle can be a mere contact. Energies count from the surface before the step, with any arriving gas far away. An imaginary wavenumber is from DFT's curvature along a direction that the optimiser's model gave, so its size is roughly a lower limit. Stiff vibrations are the harmonic ones above 1300 cm⁻¹, of the atoms around the reacting bonds alone. A slab's gap and edges are those of the whole thin slab at its k-points, surface states and underside included, so they aren't the material's own. Where a molecule has no bound empty level, its LUMO is a state of its box. The dipole is the whole cell's, and is positive where its positive end is on top. Bader's charges are from VASP's smooth valence density, in basins that critic2 found, and in tests lay up to 0.23 e from those of our DFT code (about 6% of Si's, and 10% of H's). ", "in_order": [{"state": "the surface before the step", "is": "a minimum", "lengths_Å": {"Zr97–Cl127": 2.72, "Ti126–Cl127": 2.36}, "bonded_neighbours_Å": {"Zr97": "O110 2.04, O89 2.11, O95 2.11, O86 2.17, O77 2.18, O107 2.23, Cl127 2.72", "Ti126": "O119 1.70, O107 2.00, Cl129 2.25, Cl127 2.36, Cl128 2.38", "Cl127": "Ti126 2.36, Zr97 2.72"}, "bader_charges_e": {"Zr97": 2.65, "Ti126": 2.12, "Cl127": -0.67}, "gap_eV": {"r²SCAN+rVV10": 3.43, "HSE06-D3(BJ)": 4.67}, "band_edges_from_the_vacuum_eV": {"r²SCAN+rVV10": {"highest_filled": -7.59, "lowest_empty": -4.16}, "HSE06-D3(BJ)": {"highest_filled": -8.3, "lowest_empty": -3.63}}, "dipole_e_Å": -0.79}, {"state": "the arriving gas", "is": "a molecule of H₂O", "lengths_Å": {"O130–H131": 0.96}, "stiff_vibrations_per_cm": [1629, 3778, 3882], "bonded_neighbours_Å": {"O130": "H131 0.96, H132 0.96", "H131": "O130 0.96"}, "bader_charges_e": {"O130": -1.25, "H131": 0.62}, "homo_lumo_gap_eV": {"r²SCAN+rVV10": 7.19, "HSE06-D3(BJ)": 7.95}}, {"state": "the path's start", "is": "a minimum", "energy_eV": -1.32, "lengths_Å": {"H131–Cl127": 5.51, "Ti126–O130": 5.9, "O130–H131": 0.97, "Zr97–Cl127": 2.73, "Ti126–Cl127": 2.36}, "stiff_vibrations_per_cm": [1653, 2504, 3760], "bonded_neighbours_Å": {"Zr97": "O110 2.03, O89 2.11, O95 2.11, O86 2.18, O77 2.18, O107 2.24, Cl127 2.73", "Ti126": "O119 1.70, O107 1.99, Cl129 2.25, Cl127 2.36, Cl128 2.39", "Cl127": "Ti126 2.36, Zr97 2.73", "O130": "H131 0.97, H132 1.03, Zr104 2.27", "H131": "O130 0.97"}, "bader_charges_e": {"Zr97": 2.65, "Ti126": 2.12, "Cl127": -0.67, "O130": -1.33, "H131": 0.65, "sum over the atoms from the gas": 0.02}, "gap_eV": {"r²SCAN+rVV10": 3.41, "HSE06-D3(BJ)": 4.66}, "dipole_e_Å": -0.72, "other_bonds_since_the_reactants": "Zr104–O130 formed, and Zr104–O120 parted"}, {"state": "saddle 1", "is": "a saddle", "energy_eV": -0.4, "lengths_Å": {"H131–Cl127": 4.42, "Ti126–O130": 4.56, "O130–H131": 0.97, "Zr97–Cl127": 2.72, "Ti126–Cl127": 2.35}, "angles_deg": {"O130–H131–Cl127": 122, "Zr97–Cl127–H131": 97, "Ti126–Cl127–H131": 56, "H131–O130–Ti126": 21, "Cl127–Ti126–O130": 86}, "stiff_vibrations_per_cm": [1626, 3669, 3836], "bonded_neighbours_Å": {"Zr97": "O110 2.03, O95 2.11, O89 2.11, O86 2.18, O77 2.18, O107 2.24, Cl127 2.72", "Ti126": "O119 1.70, O107 1.97, Cl129 2.26, Cl127 2.35, Cl128 2.41", "Cl127": "Ti126 2.35, Zr97 2.72", "O130": "H132 0.96, H131 0.97", "H131": "O130 0.97"}, "bader_charges_e": {"Zr97": 2.65, "Ti126": 2.12, "Cl127": -0.66, "O130": -1.32, "H131": 0.66}, "gap_eV": {"r²SCAN+rVV10": 3.31, "HSE06-D3(BJ)": 4.59}, "dipole_e_Å": -0.56}, {"state": "intermediate 1", "is": "a minimum", "energy_eV": -0.86, "lengths_Å": {"H131–Cl127": 3.97, "Ti126–O130": 2.48, "O130–H131": 0.98, "Zr97–Cl127": 2.71, "Ti126–Cl127": 2.41}, "stiff_vibrations_per_cm": [1580, 3446, 3681], "bonded_neighbours_Å": {"Zr97": "O110 2.02, O89 2.13, O95 2.13, O86 2.17, O77 2.18, O107 2.21, Cl127 2.71", "Ti126": "O119 1.70, O107 1.96, O130 2.48, Cl129 2.29, Cl127 2.41, Cl128 2.41", "Cl127": "Ti126 2.41, Zr97 2.71", "O130": "H132 0.97, H131 0.98, Ti126 2.48", "H131": "O130 0.98"}, "bader_charges_e": {"Zr97": 2.64, "Ti126": 2.15, "Cl127": -0.68, "O130": -1.33, "H131": 0.66}, "gap_eV": {"r²SCAN+rVV10": 3.42, "HSE06-D3(BJ)": 4.7}, "dipole_e_Å": -0.68}, {"state": "intermediate 2", "is": "a minimum", "energy_eV": -0.83, "lengths_Å": {"H131–Cl127": 1.9, "Ti126–O130": 2.17, "O130–H131": 1.03, "Zr97–Cl127": 4.0, "Ti126–Cl127": 4.53}, "other_bonds_since_the_reactants": "Zr97–O130 and Zr101–Cl127 formed"}, {"state": "saddle 2", "is": "a saddle", "energy_eV": -0.48, "lengths_Å": {"H131–Cl127": 1.29, "Ti126–O130": 1.96, "O130–H131": 2.46, "Zr97–Cl127": 4.47, "Ti126–Cl127": 4.59}, "angles_deg": {"O130–H131–Cl127": 118, "Zr97–Cl127–H131": 66, "Ti126–Cl127–H131": 23, "H131–O130–Ti126": 102, "Cl127–Ti126–O130": 38}, "stiff_vibrations_per_cm": [2768, 3798], "bonded_neighbours_Å": {"Zr97": "O110 2.05, O89 2.11, O95 2.12, O130 2.15, O86 2.18, O77 2.20, O107 2.27", "Ti126": "O119 1.71, O130 1.96, O107 1.98, Cl129 2.30, Cl128 2.34", "Cl127": "H131 1.29", "O130": "H132 0.96, Ti126 1.96, Zr97 2.15", "H131": "Cl127 1.29"}, "bader_charges_e": {"Zr97": 2.69, "Ti126": 2.17, "Cl127": -0.35, "O130": -1.31, "H131": 0.35}, "gap_eV": {"r²SCAN+rVV10": 3.45, "HSE06-D3(BJ)": 4.73}, "dipole_e_Å": -0.61, "other_bonds_since_the_reactants": "Zr97–O130 formed"}, {"state": "the path's end", "is": "a minimum", "energy_eV": -0.54, "lengths_Å": {"H131–Cl127": 1.33, "Ti126–O130": 1.94, "O130–H131": 2.8, "Zr97–Cl127": 4.77, "Ti126–Cl127": 4.23}, "stiff_vibrations_per_cm": [2335, 3705], "bonded_neighbours_Å": {"Zr97": "O110 2.05, O89 2.11, O95 2.12, O130 2.14, O86 2.18, O77 2.22, O107 2.27", "Ti126": "O119 1.71, O130 1.94, O107 1.95, Cl129 2.33, Cl128 2.35", "Cl127": "H131 1.33", "O130": "H132 0.97, Ti126 1.94, Zr97 2.14", "H131": "Cl127 1.33"}, "bader_charges_e": {"Zr97": 2.69, "Ti126": 2.18, "Cl127": -0.4, "O130": -1.32, "H131": 0.37}, "gap_eV": {"r²SCAN+rVV10": 3.41, "HSE06-D3(BJ)": 4.71}, "dipole_e_Å": -0.63, "other_bonds_since_the_reactants": "Zr97–O130 formed"}, {"state": "the surface after the step", "is": "a minimum", "lengths_Å": {"Ti126–O130": 1.96}, "stiff_vibrations_per_cm": [3829], "bonded_neighbours_Å": {"Zr97": "O110 2.04, O89 2.11, O95 2.12, O130 2.16, O86 2.18, O77 2.23, O107 2.26", "Ti126": "O119 1.71, O130 1.96, O107 1.98, Cl129 2.27, Cl128 2.37", "O130": "H132 0.96, Ti126 1.96, Zr97 2.16"}, "bader_charges_e": {"Zr97": 2.69, "Ti126": 2.17, "O130": -1.31}, "gap_eV": {"r²SCAN+rVV10": 3.54, "HSE06-D3(BJ)": 4.83}, "band_edges_from_the_vacuum_eV": {"r²SCAN+rVV10": {"highest_filled": -7.34, "lowest_empty": -3.8}, "HSE06-D3(BJ)": {"highest_filled": -8.06, "lowest_empty": -3.23}}, "dipole_e_Å": -0.6, "other_bonds_since_the_reactants": "Zr97–O130 formed"}, {"state": "the leaving gas", "is": "a molecule of HCl", "lengths_Å": {"H131–Cl127": 1.28}, "stiff_vibrations_per_cm": [2976], "bonded_neighbours_Å": {"Cl127": "H131 1.28", "H131": "Cl127 1.28"}, "bader_charges_e": {"Cl127": -0.29, "H131": 0.29}, "homo_lumo_gap_eV": {"r²SCAN+rVV10": 7.8, "HSE06-D3(BJ)": 8.31}}]}, "structures": {"about": "Positions in Å of the reacting groups and the atoms that hold them, with the vacuum along +z. The slab is periodic in its plane, so two bonded atoms may be printed a cell apart. The minima and saddles are r²SCAN+rVV10's.", "the path's start": "O77 7.29 1.99 12.12; O86 8.95 3.58 13.53; O89 8.13 0.06 13.71; O95 6.57 3.86 14.43; Zr97 7.61 2.03 14.27; Zr104 5.07 7.29 14.76; O107 9.60 1.57 15.20; O110 5.69 1.45 14.54; O119 10.31 3.42 16.88; Ti126 9.67 1.87 17.17; Cl127 7.32 1.99 16.98; Cl128 10.91 -0.18 17.14; Cl129 9.56 1.75 19.42; O130 9.42 -4.02 16.93; H131 9.29 -3.15 17.32; H132 8.49 -4.47 16.88", "saddle 1": "O77 7.30 1.99 12.11; O86 8.96 3.59 13.55; O89 8.15 0.07 13.70; O95 6.57 3.85 14.38; Zr97 7.63 2.03 14.26; Zr104 4.96 7.25 14.82; O107 9.61 1.57 15.21; O110 5.71 1.43 14.53; O119 10.31 3.43 16.90; Ti126 9.65 1.88 17.16; Cl127 7.31 2.04 16.96; Cl128 10.98 -0.12 17.13; Cl129 9.51 1.69 19.41; O130 8.98 -2.55 17.99; H131 9.46 -1.73 17.78; H132 9.07 -2.64 18.94", "saddle 2": "O77 7.29 1.98 12.08; O86 8.94 3.61 13.53; O89 8.13 0.05 13.68; O95 6.58 3.85 14.43; Zr97 7.64 2.02 14.25; Zr104 4.97 7.26 14.79; O107 9.71 1.58 15.07; O110 5.69 1.41 14.53; O119 10.17 3.35 16.86; Ti126 9.47 1.80 17.03; Cl127 5.39 3.80 17.69; Cl128 10.84 -0.09 17.23; Cl129 8.57 1.75 19.14; O130 7.62 1.78 16.39; H131 6.51 3.24 18.03; H132 6.91 1.34 16.86", "the path's end": "O77 7.29 1.99 12.09; O86 8.94 3.60 13.54; O89 8.14 0.06 13.70; O95 6.57 3.85 14.43; Zr97 7.64 2.02 14.28; Zr104 4.97 7.25 14.80; O107 9.70 1.57 15.10; O110 5.70 1.42 14.56; O119 10.27 3.38 16.87; Ti126 9.51 1.86 17.03; Cl127 6.09 3.95 18.36; Cl128 10.79 -0.09 17.27; Cl129 8.71 1.94 19.21; O130 7.67 1.98 16.42; H131 7.17 3.33 18.82; H132 6.93 2.22 17.00"}, "notes_on_the_results": {"doubts": ["At saddle 1 none of the step's own bonds is clearly forming or breaking: each is either well beyond a bond's length or little changed by the unstable mode, in which H132 moves most. So it's either a very loose saddle or that of another motion on the way, such as a group's turning. Values that rest on it are this path's, and a better path may lie lower.", "In the path's start, from which the barrier counts, the gas is bonded to Zr104 and not to the reacting site. It binds there by 1.32 eV in r²SCAN+rVV10, so much of that value may be its release, and not the reaction's own barrier."]}, "run_times": ["search for the lowest product with the learned potential PET-MAD and D3(BJ), 2 runs (131 to 132 atoms): 558 to 666 s each on 16 vCPUs (AMD EPYC).", "first guesses at the step's saddles with the learned potential PET-MAD and D3(BJ), 2 runs (131 to 132 atoms): 476 to 595 s each on 16 vCPUs (AMD EPYC).", "relaxations with a learned potential, and not DFT, 3 runs (129 to 132 atoms): 18 to 52 s each on one shared H100.", "checks of the proposed structures with the learned potential PET-MAD and D3(BJ), 3 runs (131 to 132 atoms): 43 to 410 s each on 8 vCPUs (AMD EPYC).", "r²SCAN+rVV10 relaxation in VASP, with the learned potential PET-MAD choosing the steps, 14 runs (126 to 132 atoms): 526 to 1,033 s each on 32 vCPUs (AMD EPYC, Intel Xeon).", "r²SCAN+rVV10 single point in VASP, after a rough start in RPBE, 20 runs (126 to 132 atoms): 383 to 2,991 s each on 32 vCPUs (AMD EPYC, Intel Xeon).", "r²SCAN+rVV10 relaxation of a molecule in VASP, with the learned potential PET-MAD choosing the steps, 3 runs (2 to 5 atoms): 70 to 191 s each on 8 vCPUs (AMD EPYC, Intel Xeon).", "r²SCAN+rVV10 single point of a molecule in VASP, after a rough start in RPBE, 3 runs (2 to 5 atoms): 86 to 210 s each on 8 vCPUs (AMD EPYC, Intel Xeon).", "relaxations with the learned potential PET-MAD and D3(BJ), 2 runs (129 to 130 atoms): 116 to 172 s each on 16 vCPUs (AMD EPYC).", "search for the step's paths with the learned potential PET-MAD and D3(BJ) (132 atoms): 7,192 s on 16 vCPUs (AMD EPYC).", "searches for saddles and their ends with a learned potential, and not DFT, 3 runs (132 atoms): 29 to 687 s each on one shared H100.", "turning groups about their bonds, with no energies: 3 s on 4 vCPUs (AMD EPYC).", "r²SCAN+rVV10 search for saddles and their ends in VASP, with the learned potential PET-MAD choosing the steps (132 atoms): 29,270 s on 32 vCPUs (AMD EPYC).", "rev-vdW-DF2 single point in VASP, after a rough start in RPBE, 8 runs (129 to 132 atoms): 393 to 1,086 s each on 16 vCPUs (AMD EPYC, Intel Xeon).", "RPBE single point in VASP, after a rough start in RPBE, 8 runs (129 to 132 atoms): 287 to 907 s each on 16 vCPUs (AMD EPYC, Intel Xeon).", "HSE06-D3(BJ) single point in VASP, after a rough start in RPBE, 8 runs (129 to 132 atoms): 1,010 to 5,623 s each on 32 vCPUs (AMD EPYC, Intel Xeon).", "rev-vdW-DF2 single point of a molecule in VASP, after a rough start in RPBE, 2 runs (2 to 3 atoms): 30 to 31 s each on 8 vCPUs (AMD EPYC, Intel Xeon).", "RPBE single point of a molecule in VASP, after a rough start in RPBE, 2 runs (2 to 3 atoms): 16 to 17 s each on 8 vCPUs (AMD EPYC, Intel Xeon).", "HSE06-D3(BJ) single point of a molecule in VASP, after a rough start in RPBE, 2 runs (2 to 3 atoms): 21 to 25 s each on 8 vCPUs (AMD EPYC, Intel Xeon).", "r²SCAN+rVV10 force constants by finite differences in VASP, 7 runs (129 to 132 atoms): 5,304 to 11,744 s each on 32 vCPUs (AMD EPYC, Intel Xeon).", "r²SCAN+rVV10 force constants by finite differences in VASP, 2 runs (2 to 3 atoms): 265 to 363 s each on 8 vCPUs (AMD EPYC, Intel Xeon)."]}